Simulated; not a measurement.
{"formula": "NbVPd4", "space_group": "Pmmm", "property": "magnetic ground state among collinear orders", "method": {"name": "r²SCAN", "program": "dft", "known_error": "On metals of V to Ni other than oxides and halides in our tests, it told rightly whether a magnet has a net moment or is an antiferromagnet in 82 of 96, made strong magnets' net moments 14% too large on average, and gave moments to 13 of 22 that have no magnetic order. Its competing phases and elements may have used any of our builds. Put on one zero, their energies agreed within 0.13 meV per atom in nine of ten, but about one magnetic run in fifty ended in another state."}, "notes": ["The moments are spins alone, and a site's is that within a sphere whose radius is about 0.4 of its atom's shortest bond.", "A label such as Pd2 counts that element's sites, in the structure's order.", "Plain r²SCAN's moments in the antiferromagnetic metals that we tested were about right where the measured ones are large, but 1 to 2 μB too high where those are about 2 μB or less. Plain r²SCAN also gives moments, small or large, to many metals that have no magnetic order."], "caution": "Some of these results are doubtful; see the notes after them.", "values": {"magnetic_order": "antiferromagnetic", "kind_of_order_is_decided_in_this_method": true, "net_moment_μB_per_formula_unit": 0.0, "site_moments_μB": {"V": [1.69, -1.69], "Pd2": [0.07, -0.07]}, "list_of_orders": [{"order": "the ground state's order (spins opposed in all of the V–V pairs at 2.81 Å, all at 3.83 Å and none at 8.34 Å)", "energy_meV_per_magnetic_atom": -113}, {"order": "spins opposed in all of the V–V pairs at 2.81 Å, all at 3.83 Å and half at 8.34 Å", "energy_meV_per_magnetic_atom": -108}, {"order": "spins opposed in all of the V–V pairs at 2.81 Å, all at 3.83 Å and all at 8.34 Å", "energy_meV_per_magnetic_atom": -103}, {"order": "spins opposed in all of the V–V pairs at 2.81 Å, none at 3.83 Å and none at 8.34 Å", "energy_meV_per_magnetic_atom": -76}, {"order": "parallel spins (1.2 μB on V)", "energy_meV_per_magnetic_atom": 0}]}, "structure": {"cell": {"a": 2.792, "b": 3.881, "c": 8.33}, "sites": [["Nb", "1a", 0, 0, 0], ["V", "1h", 0.5, 0.5, 0.5], ["Pd", "2q", 0, 0, 0.3382], ["Pd", "2t", 0.5, 0.5, 0.1695]], "relaxed_in": "r²SCAN", "starting_structure": "a calculated one from the Open Quantum Materials Database"}, "ground_state": {"method": "r²SCAN", "program": "dft", "energy_above_hull_meV_per_atom": 14}, "notes_on_the_results": {"notes": ["By their coarse meshes of k-points, the list's energies can be several meV off.", "Spins are opposed in all of the V–V pairs at 2.79 Å and in all at 3.88 Å. The spins form alternating (110) layers, 2.3 Å apart.", "This is the lowest state found from 13 collinear starts. The list's distances and energies, per V, are from rougher runs with fewer k-points, on the structure relaxed from parallel spins. With the two compared states relaxed and with the full k-points, this state lies 125 meV per V below parallel spins. The list leaves out further states, from −66 up."]}}